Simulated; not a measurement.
{"material": "amorphous Hf₀.₉Sm₀.₁O₁.₉₅ on 4H-SiC", "family": "amorphous insulators on GaN and silicon carbide", "design": {"channel": "4H-SiC", "host": "Hf", "guest": "Sm", "share": 0.1, "nitrogen": 0}, "what": "one cell of amorphous Hf₀.₉Sm₀.₁O₁.₉₅", "formula": "Hf32Sm4O70", "method": "Quenched from the melt with the learned potential PET-MAD, which also gave the vibrations, and relaxed with its cell in r²SCAN (our DFT code). The gap with vibrations is from one snapshot, so its difference from the gap at rest is noisy. A gap is at Γ. It passes over one filled level for every 20 anions, and up to as many empty ones that are spread over fewer than ten atoms. The optical permittivity is from r²SCAN in VASP.", "check_against_measurements": {"summary": "Barriers for holes were compared with 18 photoemission values from three groups, mostly of simple oxides on GaN. A change of insulator within one group's values was 0.63 eV off, against 1.03 eV for predicting no change, but among the metal oxides alone it was hardly better than predicting no change. Barriers for electrons failed the same check (1.6 eV off, no better than no change), and oxynitrides, the interface's own dipole and the other properties are unchecked.", "properties": {"barrier for holes": {"bar": "missed, with an error in a change of 0.63 eV, where 0.5 was allowed and predicting no change gives 1.03", "least_change_taken_as_resolved": "0.65 eV"}}, "failed": {"barrier for electrons": "an error in a change of 1.63 eV, against a bar of 0.50 and 1.60 for predicting no change"}}, "known_limit": "Against 12 measured cases on GaN and SiC, ten of this method's conduction edges were within about 0.8 eV, as often high as low. MgO's was about 3 eV too low, and that of an oxide of Al and Ti 1.5 eV too high. So a change in the barrier for electrons between insulators was no better than predicting none. Where our DFT code holds a lanthanide's 4f shell in the core, it uses pslibrary's PAW files with an added f projector. That projector was set by agreement with VASP, so a repeat in VASP isn't wholly independent.", "caveats": ["The learned potential treated Sm as Y. DFT has Sm with its 4f shell in the core, so the edges leave out any 4f levels.", "By our own rule, a cell is partly crystallised if its cations' strongest Bragg peak is over half a perfect crystal's. Glassy ones have 0.15 to 0.4 of it, and some lie between.", "The hybrid's gaps of these glasses can miss those of real films by about 2 eV either way. Silica's is 9.9 eV against a measured 8.9 (Afanas'ev and Stesmans, 2000), and MgO's barriers on GaN are 2.3 eV for holes and 0.1 for electrons, against a measured 1.2 and 2.8 (Supardan and colleagues, 2019)."], "quench_ps": 13.8, "partly_crystallised": false, "density_g_cm3": 8.663, "optical_permittivity_zz": 4.021, "gap_ev": {"r2scan": 4.712, "hse06": 5.797, "dielectric_dependent_pbe0": 6.541, "dielectric_dependent_pbe0_with_vibrations": 6.4}, "cations": {"Hf": {"anions_around": 6.156, "median_bond_angstrom": 2.085}, "Sm": {"anions_around": 7.25, "median_bond_angstrom": 2.371}}, "largest_force_left_ev_angstrom": 0.017, "structure_from_learned_potential": {"lattice_angstrom": [[11.169, 0.0, 0.0], [0.0, 11.169, 0.0], [0.0, 0.0, 11.169]], "sites_fractional": [["Hf", 0.8955, 0.7308, 0.8651], ["Hf", 0.3244, 0.3502, 0.7], ["Hf", 0.634, 0.9348, 0.2712], ["O", 0.6931, 0.4973, 0.9383], ["O", 0.6393, 0.7286, 0.4525], ["Sm", 0.2555, 0.1474, 0.2685], ["O", 0.1555, 0.6658, 0.4889], ["Hf", 0.73, 0.5366, 0.7477], ["O", 0.184, 0.9488, 0.679], ["O", 0.4554, 0.3478, 0.8391], ["O", 0.3116, 0.9913, 0.1587], ["O", 0.1613, 0.3626, 0.2737], ["O", 0.2707, 0.714, 0.8518], ["Sm", 0.6479, 0.6766, 0.0345], ["O", 0.4231, 0.0048, 0.566], ["O", 0.5482, 0.5384, 0.1618], ["O", 0.0497, 0.091, 0.2033], ["O", 0.7131, 0.5505, 0.3373], ["O", 0.9342, 0.3736, 0.403], ["Hf", 0.6513, 0.8906, 0.819], ["O", 0.482, 0.8438, 0.3378], ["Hf", 0.306, 0.6372, 0.0083], ["O", 0.4724, 0.0808, 0.8647], ["O", 0.1545, 0.7559, 0.2328], ["O", 0.6622, 0.2862, 0.9471], ["Sm", 0.674, 0.1697, 0.1003], ["Hf", 0.5446, 0.3619, 0.2955], ["Hf", 0.3167, 0.5718, 0.4871], ["O", 0.8901, 0.2614, 0.7992], ["Hf", 0.5968, 0.2208, 0.7843], ["Hf", 0.5234, 0.1609, 0.4974], ["O", 0.2206, 0.2188, 0.0858], ["O", 0.0524, 0.0353, 0.8959], ["O", 0.8732, 0.1705, 0.0123], ["O", 0.6292, 0.2982, 0.4461], ["O", 0.786, 0.9022, 0.3911], ["Hf", 0.317, 0.8348, 0.2578], ["O", 0.3409, 0.5305, 0.6714], ["O", 0.8476, 0.1344, 0.4284], ["Hf", 0.8796, 0.0804, 0.8409], ["Hf", 0.1682, 0.397, 0.0969], ["O", 0.047, 0.795, 0.9733], ["O", 0.773, 0.0302, 0.1979], ["O", 0.0187, 0.2552, 0.6021], ["Hf", 0.5378, 0.6449, 0.3196], ["Hf", 0.526, 0.8517, 0.5404], ["O", 0.2285, 0.9182, 0.3873], ["Hf", 0.7874, 0.0067, 0.5441], ["O", 0.9279, 0.6079, 0.2686], ["O", 0.6814, 0.8907, 0.635], ["Hf", 0.8437, 0.3679, 0.9579], ["O", 0.2344, 0.1716, 0.6843], ["O", 0.4322, 0.2186, 0.3506], ["O", 0.1525, 0.1693, 0.4374], ["O", 0.9221, 0.0452, 0.6655], ["Hf", 0.8033, 0.719, 0.3558], ["Hf", 0.9172, 0.0217, 0.3028], ["O", 0.6809, 0.3619, 0.7115], ["O", 0.2797, 0.386, 0.5116], ["O", 0.3307, 0.457, 0.0449], ["O", 0.6081, 0.014, 0.435], ["O", 0.8424, 0.8992, 0.8524], ["O", 0.4061, 0.7164, 0.5584], ["Hf", 0.1496, 0.8568, 0.8371], ["O", 0.1352, 0.5795, 0.0681], ["Hf", 0.0914, 0.0823, 0.5863], ["Hf", 0.9899, 0.6247, 0.6094], ["O", 0.703, 0.7192, 0.8539], ["O", 0.4556, 0.2144, 0.6582], ["O", 0.5048, 0.2971, 0.127], ["O", 0.6985, 0.0716, 0.8502], ["O", 0.9312, 0.7297, 0.4805], ["Hf", 0.8408, 0.4421, 0.2716], ["O", 0.5428, 0.0307, 0.1481], ["Hf", 0.0864, 0.8079, 0.3964], ["Hf", 0.0615, 0.1488, 0.034], ["O", 0.0886, 0.473, 0.6014], ["Hf", 0.1086, 0.3441, 0.4554], ["O", 0.9187, 0.4982, 0.8507], ["Hf", 0.3494, 0.0415, 0.7276], ["O", 0.0446, 0.3215, 0.9805], ["O", 0.6814, 0.141, 0.6206], ["O", 0.5704, 0.8639, 0.9786], ["Hf", 0.008, 0.7016, 0.1312], ["O", 0.4839, 0.8455, 0.7356], ["O", 0.841, 0.6758, 0.6988], ["Hf", 0.0229, 0.379, 0.7456], ["O", 0.0083, 0.964, 0.4628], ["O", 0.0488, 0.7327, 0.7447], ["O", 0.8514, 0.6874, 0.0378], ["O", 0.375, 0.7817, 0.0851], ["O", 0.9486, 0.8363, 0.2579], ["O", 0.8667, 0.4731, 0.6256], ["O", 0.1879, 0.3766, 0.8044], ["Hf", 0.4342, 0.665, 0.7453], ["O", 0.2919, 0.9539, 0.8898], ["O", 0.4683, 0.6011, 0.9239], ["Hf", 0.4253, 0.9648, 0.0155], ["O", 0.9028, 0.4298, 0.1099], ["O", 0.4761, 0.4957, 0.4039], ["O", 0.6723, 0.7631, 0.2176], ["Sm", 0.8016, 0.3006, 0.5533], ["O", 0.3522, 0.6584, 0.321], ["O", 0.713, 0.3188, 0.2269], ["Hf", 0.5175, 0.4185, 0.995], ["O", 0.581, 0.5966, 0.6854]]}, "structure_after_r2scan": {"lattice_angstrom": [[11.177, 0.048, -0.048], [0.048, 11.281, -0.109], [-0.048, -0.109, 11.301]], "sites_fractional": [["Hf", 0.9048, 0.7279, 0.8586], ["Hf", 0.3195, 0.3545, 0.7027], ["Hf", 0.6342, 0.9397, 0.2703], ["O", 0.6866, 0.4946, 0.9299], ["O", 0.6395, 0.738, 0.4436], ["Sm", 0.2532, 0.1312, 0.2685], ["O", 0.1639, 0.6778, 0.4953], ["Hf", 0.7359, 0.5347, 0.7468], ["O", 0.179, 0.9577, 0.6836], ["O", 0.4555, 0.353, 0.8373], ["O", 0.3175, 0.9847, 0.146], ["O", 0.1754, 0.3693, 0.2804], ["O", 0.2751, 0.7144, 0.8423], ["Sm", 0.6522, 0.6821, 0.0298], ["O", 0.4207, 0.9966, 0.5801], ["O", 0.5446, 0.5643, 0.1504], ["O", 0.0433, 0.0932, 0.2008], ["O", 0.7145, 0.5606, 0.3371], ["O", 0.9408, 0.3796, 0.3882], ["Hf", 0.6612, 0.8857, 0.8127], ["O", 0.4832, 0.8424, 0.3174], ["Hf", 0.3058, 0.6334, 0.9945], ["O", 0.4686, 0.0893, 0.8709], ["O", 0.1563, 0.7482, 0.2349], ["O", 0.6483, 0.2771, 0.9528], ["Sm", 0.6893, 0.1964, 0.1306], ["Hf", 0.5277, 0.3508, 0.3305], ["Hf", 0.3187, 0.5744, 0.4888], ["O", 0.928, 0.2525, 0.8154], ["Hf", 0.5943, 0.2197, 0.7882], ["Hf", 0.5113, 0.1482, 0.512], ["O", 0.2169, 0.2197, 0.0842], ["O", 0.0543, 0.0361, 0.9069], ["O", 0.8642, 0.1648, 0.006], ["O", 0.5799, 0.3111, 0.4971], ["O", 0.79, 0.9046, 0.3927], ["Hf", 0.3184, 0.8295, 0.2424], ["O", 0.3393, 0.5312, 0.6708], ["O", 0.8516, 0.1308, 0.4314], ["Hf", 0.8842, 0.0741, 0.842], ["Hf", 0.1789, 0.3976, 0.1072], ["O", 0.057, 0.7915, 0.9693], ["O", 0.7775, 0.0341, 0.2081], ["O", 0.0107, 0.26, 0.5928], ["Hf", 0.5362, 0.6492, 0.3101], ["Hf", 0.5304, 0.8474, 0.5439], ["O", 0.2301, 0.9277, 0.3652], ["Hf", 0.7835, 0.0106, 0.5449], ["O", 0.9207, 0.6029, 0.2428], ["O", 0.6885, 0.8885, 0.6316], ["Hf", 0.8287, 0.3585, 0.9406], ["O", 0.2252, 0.1782, 0.6854], ["O", 0.4319, 0.1988, 0.3568], ["O", 0.1496, 0.1687, 0.4392], ["O", 0.9193, 0.0481, 0.6646], ["Hf", 0.805, 0.724, 0.3477], ["Hf", 0.9221, 0.0164, 0.307], ["O", 0.7128, 0.3474, 0.7411], ["O", 0.2842, 0.3841, 0.5132], ["O", 0.3358, 0.4563, 0.0392], ["O", 0.6014, 0.0072, 0.4378], ["O", 0.8495, 0.8951, 0.8516], ["O", 0.4133, 0.7119, 0.5595], ["Hf", 0.155, 0.8583, 0.8348], ["O", 0.1393, 0.5773, 0.0682], ["Hf", 0.0854, 0.0891, 0.5867], ["Hf", 0.9963, 0.6293, 0.6008], ["O", 0.7111, 0.7142, 0.8431], ["O", 0.4448, 0.2057, 0.671], ["O", 0.52, 0.3218, 0.1488], ["O", 0.7017, 0.0682, 0.8286], ["O", 0.9393, 0.7213, 0.4659], ["Hf", 0.8331, 0.4477, 0.2684], ["O", 0.5511, 0.0374, 0.1451], ["Hf", 0.0962, 0.81, 0.3947], ["Hf", 0.051, 0.1602, 0.0401], ["O", 0.0898, 0.4768, 0.5878], ["Hf", 0.111, 0.344, 0.4524], ["O", 0.9126, 0.4932, 0.8497], ["Hf", 0.3413, 0.0498, 0.7333], ["O", 0.0232, 0.3402, 0.0338], ["O", 0.6743, 0.1417, 0.6121], ["O", 0.5754, 0.8679, 0.9687], ["Hf", 0.0144, 0.7038, 0.1247], ["O", 0.5006, 0.8319, 0.7323], ["O", 0.849, 0.6717, 0.6933], ["Hf", 0.0125, 0.3837, 0.7305], ["O", 0.017, 0.9617, 0.464], ["O", 0.0544, 0.735, 0.7394], ["O", 0.8613, 0.6847, 0.0264], ["O", 0.3733, 0.7721, 0.0762], ["O", 0.9538, 0.8354, 0.2568], ["O", 0.8685, 0.4705, 0.621], ["O", 0.1766, 0.3849, 0.7983], ["Hf", 0.442, 0.6586, 0.743], ["O", 0.3009, 0.9494, 0.8842], ["O", 0.4688, 0.5975, 0.916], ["Hf", 0.4363, 0.9731, 0.0096], ["O", 0.8025, 0.3798, 0.1119], ["O", 0.4742, 0.5049, 0.3993], ["O", 0.6834, 0.7739, 0.2133], ["Sm", 0.7858, 0.3068, 0.525], ["O", 0.3514, 0.6645, 0.3267], ["O", 0.7061, 0.3155, 0.3116], ["Hf", 0.519, 0.4224, 0.9978], ["O", 0.583, 0.5761, 0.6806]]}, "run_times": ["r²SCAN and HSE06 on the channel's crystal in our DFT code (8 atoms): 8 s on 16 vCPUs (Intel Xeon).", "melt, quench and vibrations of the glass with PET-MAD, 6 runs (106 atoms): 2,158 to 2,263 s each on 4 vCPUs (AMD EPYC).", "r²SCAN relaxation of the glass in our DFT code, 6 runs (106 atoms): 263 to 581 s each on 16 vCPUs (Intel Xeon).", "levels of the glass in our DFT code, once with HSE06 and twice with dielectric-dependent PBE0, 6 runs (106 atoms): 691 to 991 s each on 16 vCPUs (Intel Xeon).", "melt and quench of the insulator on the channel with PET-MAD, 10 runs (286 atoms): 1,383 to 1,623 s each on 16 vCPUs (AMD EPYC).", "r²SCAN relaxation of the stack in our DFT code, 10 runs (382 atoms): 334 to 851 s each on 16 vCPUs (Intel Xeon)."]}